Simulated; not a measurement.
{"formula": "WB", "space_group": "I4_1/amd", "property": "relaxed structure and ground state", "method": {"name": "PBE", "program": "dft", "in_general": "The crystal is relaxed with density functional theory in a plane-wave PAW code, using PBE, a GGA functional, with spin. DFT starts from a learned potential's guess (PET-MAD or PET-OMat) where that lies near the starting structure, and from the starting structure too where the guess goes far. A few collinear magnetic orders are tried wherever a moment survives, and the relaxation keeps the starting symmetry unless such an order lowers it. All this is at 0 K, for perfectly ordered crystals, without zero-point energy, spin–orbit coupling, a Hubbard U or long-range dispersion forces."}, "values": {"volume_Å3_per_atom": 10.48, "density_g_per_cm3": 15.42, "formation_energy_eV_per_atom": -0.372, "band_gap_eV": 0.0, "magnetic_order": "none"}, "structure": {"origin_choice": 2, "cell": {"a": 3.143, "c": 16.983}, "sites": [["W", "8e", 0, 0.25, 0.0719], ["B", "8e", 0, 0.25, 0.2189]], "relaxed_in": "PBE", "starting_structure": "a measured one from the Crystallography Open Database", "before_relaxation": {"space_group": "I4_1/amd", "origin_choice": 2, "cell": {"a": 3.115, "c": 16.93}, "sites": [["W", "8e", 0, 0.25, 0.072], ["B", "8e", 0, 0.25, 0.227]]}}, "measured": ["Measured at an unlisted temperature: a = 3.115 Å and c = 16.930 Å (Wyckoff, Crystal Structures, volume 1, 1963; COD 9008954). The relaxed volume is 2.1% larger. In the measured cell, the relaxed fractional coordinates put every atom within 0.14 Å of its measured place. One B atom's 2 nearest B in the measured crystal lie at a mean of 1.74 Å, and in the relaxed one the same atoms lie at a mean of 1.89 Å. Either the calculation or the measurement may be at fault, since published coordinates are often much less sure than the cell."], "notes_on_the_results": {"notes": ["Relaxed WB: space group I4_1/amd, 8 atoms in the primitive cell, 10.48 Å³ per atom, 15.42 g/cm³", "Neighbours: W has 7 B (4 at 2.33, 2 at 2.35 and 1 at 2.50 Å) and 10 W (4 at 2.86, 2 at 2.90 and 4 at 3.14 Å). B has 2 B at 1.89 Å (112° apart) and 7 W (4 at 2.33, 2 at 2.35 and 1 at 2.50 Å).", "Formation energy: −0.372 eV per atom, from bcc W (space group Im-3m) and α-rhombohedral B (space group R-3m).", "Magnetism: no moments. No lower state came from starting with parallel spins.", "Band gap (PBE): none, so it is a metal. The density of states at the Fermi level, averaged over about 0.1 eV, is 0.30 per eV per atom."]}, "run_times": {"this_calculation": ["PBE single point, 5 runs (8 atoms): from 6 s (100 k-points, spin-polarised) to 10 s (1,024 k-points) on 4 vCPUs (Intel Xeon), summing to 39 s.", "PBE relaxation (8 atoms, 576 k-points, 6 steps): 10 s on 4 vCPUs (Intel Xeon).", "PBE single point with band energies (8 atoms, 675 k-points, bands at 255 k-points): 17 s on 4 vCPUs (Intel Xeon).", "Together these used 4.4 vCPU-minutes."]}}